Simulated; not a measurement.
{"material": "amorphous Ti₄₅Ta₃₈Ba₁₇ oxide", "nominal_atomic_percent": {"Ba": 5.63, "O": 66.89, "Ta": 12.58, "Ti": 14.9}, "how_its_cells_were_made": "The learned potential PET-MAD-S 1.6 cooled 6 melts of about 98 atoms (starting temperature 4100 to 4400 K) at 90 to 97 K/ps, with its pressure corrected to DFT's, to 45% of their starting temperature, and then to 300 K in a few ps. VASP, in r²SCAN+rVV10 without spin, then relaxed each glass's atoms and volume at 0 K. Springs kept the hot anions from pairing. So fast a quench leaves more disorder than a real glass has, and the composition may really crystallise or unmix.", "cell": "Number 6 of 6. One cell's values scatter about the glass's.", "atoms_in_the_cell": {"Ba": 5, "O": 65, "Ta": 12, "Ti": 15}, "structure": {"method": "A learned potential's quench, last relaxed in r²SCAN+rVV10 by our DFT code.", "cubic_cell_side_angstrom": 10.986, "positions_angstrom": {"Ba": [[10.57, 5.26, 1.54], [8.57, 8.92, 9.39], [4.22, 7.79, 5.95], [3.64, 0.15, 2.55], [10.11, 5.99, 6.17]], "O": [[5.26, 2.44, 2.14], [1.15, 0.08, 4.48], [8.14, 9.67, 1.4], [9.36, 0.74, 8.41], [0.64, 1.8, 9.45], [9.54, 10.9, 5.64], [10.29, 5.37, 9.02], [3.55, 1.58, 6.04], [10.59, 9.14, 3.12], [7.59, 7.14, 2.23], [10.44, 8.11, 7.88], [9.35, 8.35, 5.29], [0.49, 5.07, 4.05], [4.44, 3.58, 4.51], [6.99, 0.4, 9.72], [1.05, 8.51, 5.78], [6.11, 1.55, 4.49], [9.79, 0.69, 0.19], [7.55, 2.3, 0.55], [9.51, 0.69, 3.1], [7.08, 10.95, 6.09], [2.01, 2.37, 3.7], [6.61, 4.72, 10.47], [2.22, 4.0, 8.57], [3.12, 8.68, 0.86], [3.17, 5.42, 5.3], [4.98, 2.42, 10.3], [2.01, 3.43, 5.98], [0.87, 0.87, 7.08], [0.78, 0.27, 1.87], [10.75, 2.16, 5.05], [7.98, 2.68, 3.49], [10.98, 2.68, 1.88], [5.51, 2.84, 6.99], [1.4, 7.8, 9.71], [4.45, 5.17, 7.54], [6.88, 4.37, 5.22], [6.45, 4.65, 2.07], [10.46, 3.2, 7.47], [5.07, 10.9, 7.71], [3.26, 1.43, 8.94], [9.61, 3.33, 10.22], [4.5, 10.26, 4.98], [2.64, 1.85, 0.61], [3.69, 4.78, 10.41], [2.23, 9.73, 7.96], [1.26, 7.19, 1.41], [4.13, 7.43, 9.39], [4.82, 6.73, 1.09], [8.55, 6.06, 10.91], [2.08, 6.55, 7.6], [7.66, 2.94, 8.78], [2.8, 5.05, 2.43], [6.57, 7.8, 10.63], [1.43, 10.64, 10.43], [6.52, 8.15, 4.48], [1.18, 3.7, 10.86], [7.52, 10.31, 3.77], [4.61, 10.27, 10.32], [10.47, 9.0, 0.37], [7.91, 5.18, 7.71], [8.32, 2.23, 6.16], [3.24, 7.73, 3.55], [7.14, 8.37, 7.21], [5.47, 9.25, 1.77]], "Ta": [[9.88, 10.21, 1.72], [6.18, 3.38, 3.64], [0.36, 3.79, 9.03], [8.46, 1.52, 9.95], [0.77, 1.64, 0.43], [8.39, 4.7, 9.47], [6.77, 6.23, 0.84], [7.65, 9.11, 5.66], [3.03, 6.91, 2.01], [2.16, 4.36, 4.12], [4.78, 8.47, 10.82], [8.07, 1.03, 4.52]], "Ti": [[5.19, 0.52, 5.93], [10.89, 9.54, 4.9], [5.1, 0.68, 9.28], [0.21, 1.56, 3.37], [3.34, 5.79, 8.76], [1.81, 1.55, 5.58], [3.09, 3.11, 10.19], [6.92, 8.89, 2.68], [1.82, 0.31, 8.73], [1.3, 8.74, 0.12], [3.89, 3.77, 6.29], [6.03, 3.16, 0.63], [7.14, 3.56, 6.85], [1.18, 8.18, 7.76], [10.03, 1.46, 6.83]]}}, "density": {"method": "The volume that VASP's r²SCAN+rVV10 gave after the learned potential's quench.", "known_error": "It was 4% from the measured density (root mean square) in 45 oxide glasses and dense films.", "g_per_cm3": 5.78}, "thermal_conductivity": {"method": "Calculated by the harmonic theory of Allen and Feldman, in r²SCAN+rVV10 without spin, by our plane-wave PAW DFT code. That relaxed the cell's atoms again at its volume, to 0.003 eV/Å, and found its force constants by perturbation theory, at 500 eV and Γ. They were interpolated to 4×4×4 wavevectors, with the long-ranged forces of the Born charges. A mode's diffusivity sums its couplings to the others by the heat flux, and we gave that sum's delta function a Gaussian's standard deviation of 1.2 meV, which is four spacings of the lower half of the modes. The modes have Bose–Einstein statistics, and the structure is frozen at every temperature. Anharmonicity, the long free paths of sound waves, any electrons' heat and a film's interfaces are left out.", "known_error": "It usually reads low, and it failed its check on films. For about 55 bulk oxide glasses at room temperature, it gave a median 0.8 of the measured value, and 0.65 to 1.1 for eight in ten. About a quarter of those were measured as diffusivities, which we multiplied by our own heat capacities. For 19 oxide and nitride films the median was 0.8 too, but that range was 0.5 to 1.6, and it predicted the changes between one laboratory's films no better than assuming none. In–Zn and In–Ga–Zn oxides read 0.45 to 0.75, and no oxide of Hf or Zr could be checked. Other temperatures are nearly unchecked, and the cold values can be much lower still, as Si₃N₄'s was at 100 K.", "at_300_k_w_per_m_k": 0.662, "along_x_y_and_z_at_300_k_w_per_m_k": [0.663, 0.57, 0.753], "by_temperature_w_per_m_k": {"100 K": 0.323, "150 K": 0.448, "200 K": 0.542, "250 K": 0.611, "300 K": 0.662, "400 K": 0.727, "500 K": 0.764, "600 K": 0.787}}, "dielectric_response": {"method": "Perturbation theory in r²SCAN+rVV10 by our DFT code, on a shifted 2×2×2 mesh, with the ions' part from the harmonic modes at Γ. One soft mode can dominate that part in a cell.", "known_error": "These weren't themselves checked against measurements. In 356 oxide cells both constants were a median 2% above those of a method in VASP, whose static constant erred by about 25% against measured oxides. That one was 1.6 to 1.8 times too high for five of nine films with much La or Zr, and only 0.4 to 0.6 of the four highest measured constants, those of Nb₂O₅, SrTa₂O₆, LaLuO₃ and a bismuth borate.", "electronic_dielectric_constant": 4.37, "static_dielectric_constant": 20.6, "mean_born_charges_e": {"Ba": 2.96, "O": -2.42, "Ta": 5.77, "Ti": 4.87}}, "run_times": ["r²SCAN+rVV10 relaxation, perturbation theory with a field and Allen–Feldman sums in our DFT code (97 atoms): 630 s on 16 vCPUs (AMD EPYC)."]}